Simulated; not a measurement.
{"material": "amorphous Al₀.₈Si₀.₂O₁.₆ on SiGe₃", "family": "amorphous insulators on silicon, germanium and other cubic channels", "design": {"channel": "SiGe3", "host": "Al", "guest": "Si", "share": 0.2, "nitrogen": 0}, "what": "one cell of amorphous Al₀.₈Si₀.₂O₁.₆", "formula": "Al36O72Si9", "method": "Quenched from the melt with the learned potential PET-MAD, which also gave the vibrations, and relaxed with its cell in r²SCAN (our DFT code). The gap with vibrations is from one snapshot, so its difference from the gap at rest is noisy. A gap is at Γ. It passes over one filled level for every 20 anions, and up to as many empty ones that are spread over fewer than ten atoms. Our DFT code is version 0.2.0, and VASP is version 6.6.1, in our patched build r10. PET-MAD gives forces in two ways, as the gradient of its energy and by a quicker direct prediction, which needn't agree with it. This cell was quenched with the gradient, and the glasses in the method's own check against measurements with the direct forces. The optical permittivity is from r²SCAN in VASP.", "check_against_measurements": {"summary": "This method failed its check, against internal photoemission from one group on 12 channels and photoemission from seven groups on silicon. Between channels, a change in the insulator's conduction edge over the channel's valence edge was 0.68 eV off (root mean square), where 0.5 was allowed and predicting no change gives 0.70. A change of insulator was 0.69 eV off for electrons, against 0.64, and 0.87 for holes, against 0.92. Without silica, both were about twice as far off as predicting no change. Against internal photoemission, the conduction edges of insulators other than silica lay 0.5 eV too low on silicon, on average, and 0.5 eV too high on germanium. Barriers for holes were 0.7 eV too high on average, and Al₂O₃'s and HfO₂'s on silicon 0.9 to 2.3 eV too high. Nine of the alloy channels weren't compared, SiGe among them. The channel's gap, which the barrier for electrons subtracts, is unchecked, as are the density, the permittivity and the bonds.", "properties": {}}, "caveats": ["By our own rule, a cell is partly crystallised if its cations' strongest Bragg peak is over half a perfect crystal's. Glassy ones have 0.15 to 0.4 of it, and some lie between.", "The hybrid's gaps of these glasses can miss those of real films by about 2 eV either way. Silica's is 9.9 eV against a measured 8.9 (Afanas'ev and Stesmans, 2000)."], "quench_ps": 13.8, "partly_crystallised": false, "density_g_cm3": 2.864, "optical_permittivity_zz": 2.6, "gap_ev": {"r2scan": 4.502, "hse06": 5.595, "dielectric_dependent_pbe0": 7.711, "dielectric_dependent_pbe0_with_vibrations": 7.385}, "cations": {"Al": {"anions_around": 4.583, "median_bond_angstrom": 1.809}, "Si": {"anions_around": 4.0, "median_bond_angstrom": 1.627}}, "largest_force_left_ev_angstrom": 0.033, "structure_from_learned_potential": {"lattice_angstrom": [[11.169, 0.0, 0.0], [0.0, 11.169, 0.0], [0.0, 0.0, 11.169]], "sites_fractional": [["O", 0.355, 0.0366, 0.4087], ["Al", 0.9092, 0.4801, 0.0477], ["O", 0.4995, 0.7002, 0.9084], ["O", 0.742, 0.8013, 0.9399], ["Al", 0.6585, 0.6705, 0.9738], ["O", 0.3727, 0.5255, 0.298], ["Al", 0.7718, 0.4188, 0.8615], ["O", 0.7479, 0.0161, 0.4594], ["O", 0.5646, 0.866, 0.0862], ["Al", 0.8099, 0.4568, 0.5436], ["O", 0.2178, 0.7335, 0.261], ["O", 0.4143, 0.8428, 0.7136], ["O", 0.1513, 0.0917, 0.4258], ["O", 0.9613, 0.9806, 0.5615], ["O", 0.4637, 0.7657, 0.2861], ["O", 0.723, 0.5868, 0.5296], ["O", 0.9434, 0.8344, 0.185], ["O", 0.005, 0.443, 0.1601], ["Al", 0.0962, 0.2012, 0.8896], ["Al", 0.9734, 0.4617, 0.3218], ["O", 0.3595, 0.2489, 0.9468], ["O", 0.9733, 0.1818, 0.805], ["O", 0.3342, 0.4584, 0.5585], ["O", 0.8089, 0.9044, 0.6771], ["O", 0.2891, 0.6452, 0.7029], ["Al", 0.0366, 0.6069, 0.5512], ["Si", 0.4295, 0.5908, 0.9783], ["O", 0.1154, 0.7707, 0.6172], ["Al", 0.6574, 0.5818, 0.7003], ["Al", 0.1097, 0.839, 0.1927], ["O", 0.932, 0.034, 0.3128], ["Al", 0.4441, 0.8941, 0.4003], ["O", 0.3828, 0.3229, 0.3903], ["Al", 0.6126, 0.7952, 0.2248], ["Al", 0.6646, 0.9667, 0.9927], ["O", 0.3623, 0.4889, 0.9013], ["O", 0.9157, 0.6416, 0.0553], ["Al", 0.2681, 0.8394, 0.6506], ["O", 0.2318, 0.988, 0.6243], ["Si", 0.8156, 0.0172, 0.5815], ["O", 0.175, 0.9809, 0.1957], ["O", 0.349, 0.9112, 0.9758], ["O", 0.537, 0.2743, 0.6192], ["Al", 0.4508, 0.8495, 0.867], ["O", 0.8931, 0.6092, 0.311], ["Al", 0.6285, 0.4256, 0.118], ["O", 0.6483, 0.7435, 0.7064], ["Al", 0.1043, 0.105, 0.1034], ["O", 0.5788, 0.9347, 0.8535], ["Al", 0.406, 0.3073, 0.551], ["Al", 0.8248, 0.146, 0.8209], ["O", 0.7624, 0.4169, 0.0402], ["O", 0.165, 0.6146, 0.4506], ["O", 0.1348, 0.4146, 0.329], ["O", 0.5627, 0.0906, 0.0441], ["Al", 0.4646, 0.3932, 0.2806], ["Al", 0.5267, 0.7883, 0.6147], ["O", 0.2042, 0.8358, 0.8137], ["O", 0.0812, 0.8459, 0.3781], ["O", 0.9801, 0.7672, 0.8006], ["O", 0.1159, 0.8248, 0.0254], ["O", 0.7231, 0.2703, 0.8282], ["Al", 0.4829, 0.989, 0.1391], ["Si", 0.7255, 0.3176, 0.3477], ["O", 0.7594, 0.4323, 0.691], ["O", 0.3775, 0.1016, 0.1718], ["O", 0.1695, 0.2004, 0.2195], ["Si", 0.3976, 0.5726, 0.6354], ["O", 0.955, 0.4815, 0.4899], ["O", 0.6286, 0.4221, 0.2864], ["Al", 0.6832, 0.2767, 0.66], ["Al", 0.2586, 0.0909, 0.2848], ["Al", 0.1313, 0.3446, 0.1666], ["O", 0.1725, 0.3517, 0.8539], ["O", 0.7328, 0.3278, 0.4947], ["O", 0.2943, 0.2066, 0.5806], ["O", 0.7512, 0.9826, 0.1756], ["O", 0.963, 0.0426, 0.081], ["O", 0.9304, 0.4399, 0.8939], ["Al", 0.9601, 0.8302, 0.6519], ["Al", 0.805, 0.6831, 0.4325], ["Al", 0.3588, 0.6653, 0.2258], ["Si", 0.1903, 0.7539, 0.4092], ["O", 0.548, 0.8937, 0.5101], ["O", 0.9181, 0.7197, 0.54], ["O", 0.6718, 0.1941, 0.3027], ["Si", 0.2079, 0.9112, 0.9383], ["O", 0.4997, 0.3295, 0.1373], ["O", 0.1605, 0.0521, 0.9455], ["O", 0.3029, 0.8167, 0.4731], ["O", 0.0745, 0.2479, 0.0358], ["O", 0.7782, 0.0188, 0.8933], ["O", 0.8549, 0.3569, 0.3067], ["O", 0.5114, 0.5208, 0.7088], ["Al", 0.4488, 0.1993, 0.0629], ["Al", 0.6875, 0.0408, 0.3194], ["Al", 0.714, 0.8665, 0.7994], ["Al", 0.0692, 0.4731, 0.8293], ["O", 0.5519, 0.5378, 0.0407], ["O", 0.3468, 0.6527, 0.0751], ["O", 0.74, 0.7781, 0.325], ["O", 0.4621, 0.6635, 0.5445], ["O", 0.7804, 0.1373, 0.658], ["O", 0.0666, 0.5485, 0.6927], ["O", 0.1123, 0.6075, 0.9038], ["Al", 0.842, 0.7046, 0.1925], ["Al", 0.0069, 0.721, 0.9505], ["O", 0.2495, 0.4075, 0.0857], ["O", 0.6944, 0.6802, 0.1348], ["Al", 0.2648, 0.4626, 0.4052], ["Si", 0.2628, 0.0812, 0.5236], ["Al", 0.1413, 0.6852, 0.7619], ["Al", 0.0318, 0.9921, 0.421], ["Si", 0.2883, 0.3739, 0.9518], ["Si", 0.8955, 0.9783, 0.1859], ["O", 0.708, 0.566, 0.8586], ["O", 0.5498, 0.9649, 0.287]]}, "structure_after_r2scan": {"lattice_angstrom": [[11.106, 0.244, -0.124], [0.244, 11.235, -0.188], [-0.124, -0.188, 11.049]], "sites_fractional": [["O", 0.3502, 0.0397, 0.4129], ["Al", 0.9121, 0.4859, 0.044], ["O", 0.4957, 0.6945, 0.9074], ["O", 0.7456, 0.8025, 0.94], ["Al", 0.6593, 0.677, 0.9741], ["O", 0.3759, 0.5262, 0.2962], ["Al", 0.7763, 0.4197, 0.8599], ["O", 0.736, 0.0143, 0.4544], ["O", 0.5647, 0.8564, 0.082], ["Al", 0.8139, 0.4527, 0.5415], ["O", 0.2181, 0.7346, 0.2667], ["O", 0.4103, 0.8413, 0.7142], ["O", 0.1418, 0.0961, 0.4328], ["O", 0.9538, 0.9785, 0.563], ["O", 0.4629, 0.7648, 0.2856], ["O", 0.7277, 0.5861, 0.5282], ["O", 0.9432, 0.8378, 0.1853], ["O", 0.0056, 0.4449, 0.1591], ["Al", 0.0947, 0.2023, 0.889], ["Al", 0.974, 0.4578, 0.3196], ["O", 0.362, 0.2402, 0.942], ["O", 0.9698, 0.1727, 0.8066], ["O", 0.338, 0.459, 0.5548], ["O", 0.8019, 0.9002, 0.6716], ["O", 0.2958, 0.6356, 0.7161], ["Al", 0.0381, 0.5989, 0.546], ["Si", 0.4297, 0.5867, 0.9765], ["O", 0.1222, 0.7826, 0.621], ["Al", 0.6616, 0.5814, 0.7009], ["Al", 0.1101, 0.8423, 0.1998], ["O", 0.9232, 0.0397, 0.3147], ["Al", 0.4429, 0.8972, 0.3994], ["O", 0.3882, 0.3226, 0.3808], ["Al", 0.6104, 0.7936, 0.2249], ["Al", 0.6658, 0.9614, 0.9975], ["O", 0.3655, 0.4787, 0.9027], ["O", 0.9218, 0.6452, 0.055], ["Al", 0.2633, 0.8582, 0.6546], ["O", 0.2326, 0.0079, 0.6366], ["Si", 0.8054, 0.0121, 0.5786], ["O", 0.1727, 0.9826, 0.1994], ["O", 0.3522, 0.9115, 0.9925], ["O", 0.5411, 0.2713, 0.6101], ["Al", 0.4487, 0.8446, 0.8698], ["O", 0.8953, 0.6079, 0.3121], ["Al", 0.6341, 0.4222, 0.1138], ["O", 0.6467, 0.7411, 0.7069], ["Al", 0.0951, 0.1088, 0.106], ["O", 0.5731, 0.9288, 0.8564], ["Al", 0.4081, 0.307, 0.5428], ["Al", 0.8207, 0.1418, 0.8227], ["O", 0.7693, 0.4178, 0.0366], ["O", 0.1671, 0.6191, 0.4525], ["O", 0.1388, 0.4174, 0.329], ["O", 0.5558, 0.0793, 0.0469], ["Al", 0.4705, 0.3928, 0.2764], ["Al", 0.5216, 0.7837, 0.6129], ["O", 0.2125, 0.8391, 0.8219], ["O", 0.0785, 0.8518, 0.3806], ["O", 0.9853, 0.7737, 0.8018], ["O", 0.1177, 0.827, 0.0305], ["O", 0.7244, 0.2746, 0.8266], ["Al", 0.4645, 0.9772, 0.1232], ["Si", 0.7321, 0.3133, 0.3424], ["O", 0.7642, 0.431, 0.689], ["O", 0.3707, 0.1038, 0.1704], ["O", 0.1583, 0.2022, 0.2264], ["Si", 0.4013, 0.5693, 0.6376], ["O", 0.9582, 0.4747, 0.4888], ["O", 0.6338, 0.4213, 0.2842], ["Al", 0.6865, 0.2783, 0.6562], ["Al", 0.2562, 0.0943, 0.2855], ["Al", 0.1334, 0.3448, 0.1661], ["O", 0.1711, 0.3487, 0.8535], ["O", 0.7401, 0.3238, 0.4913], ["O", 0.2919, 0.219, 0.5758], ["O", 0.7462, 0.98, 0.1679], ["O", 0.9557, 0.0464, 0.0822], ["O", 0.9359, 0.4448, 0.8885], ["Al", 0.961, 0.8316, 0.6521], ["Al", 0.8047, 0.6822, 0.4344], ["Al", 0.359, 0.6641, 0.2255], ["Si", 0.1893, 0.7581, 0.4173], ["O", 0.5468, 0.8873, 0.5123], ["O", 0.9232, 0.7173, 0.54], ["O", 0.6739, 0.1935, 0.2949], ["Si", 0.2075, 0.912, 0.9507], ["O", 0.5071, 0.3269, 0.1311], ["O", 0.1586, 0.0521, 0.9525], ["O", 0.3011, 0.8258, 0.4792], ["O", 0.0704, 0.2499, 0.0359], ["O", 0.7698, 0.0178, 0.8901], ["O", 0.8605, 0.3505, 0.3021], ["O", 0.5204, 0.5165, 0.7074], ["Al", 0.4483, 0.1952, 0.066], ["Al", 0.6765, 0.0408, 0.3117], ["Al", 0.712, 0.8674, 0.798], ["Al", 0.0737, 0.4788, 0.8262], ["O", 0.5527, 0.5367, 0.0441], ["O", 0.3429, 0.6525, 0.0722], ["O", 0.7411, 0.7803, 0.3271], ["O", 0.4577, 0.658, 0.5449], ["O", 0.7749, 0.1336, 0.6581], ["O", 0.0735, 0.5536, 0.6903], ["O", 0.1175, 0.6114, 0.904], ["Al", 0.8463, 0.7077, 0.1949], ["Al", 0.0083, 0.7245, 0.9522], ["O", 0.2531, 0.3991, 0.0871], ["O", 0.6997, 0.6789, 0.1343], ["Al", 0.2701, 0.4663, 0.4011], ["Si", 0.2574, 0.091, 0.5283], ["Al", 0.1502, 0.6886, 0.763], ["Al", 0.0255, 0.9985, 0.4252], ["Si", 0.2917, 0.3678, 0.9501], ["Si", 0.8914, 0.9813, 0.1847], ["O", 0.7119, 0.5686, 0.8605], ["O", 0.5416, 0.9623, 0.2816]]}, "run_times": ["r²SCAN and HSE06 on the channel's crystal in our DFT code (8 atoms): 227 s on 16 vCPUs (AMD EPYC).", "melt and quench of the insulator on the channel with PET-MAD, 10 runs (247 atoms): 513 to 1,923 s each on 16 vCPUs (AMD EPYC, Intel Xeon).", "r²SCAN relaxation of the stack in our DFT code, 10 runs (247 atoms): 156 to 688 s each on 16 vCPUs (AMD EPYC, Intel Xeon).", "melt, quench and vibrations of the glass with PET-MAD, on its energy's gradient, 6 runs (117 atoms): 5,749 to 5,872 s each on 4 vCPUs (AMD EPYC).", "r²SCAN relaxation of the glass in our DFT code, 6 runs (117 atoms): 71 to 146 s each on 16 vCPUs (AMD EPYC).", "levels of the glass in our DFT code, once with HSE06 and twice with dielectric-dependent PBE0, 6 runs (117 atoms): 137 to 496 s each on 16 vCPUs (AMD EPYC, Intel Xeon)."]}